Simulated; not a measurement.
{"formula": "NiTiSnS3", "space_group": "P2_1/m", "property": "effective masses", "method": {"name": "r²SCAN without spin–orbit coupling or phonons, as the bare bands' conductivity masses, averaged over each edge's carriers at 300 K", "program": "The DFT code and BoltzTraP2 26.3.1", "known_error": "Our tests don't cover masses that fail their checks, or that are from a gap under 0.1 eV."}, "notes": ["Carrier masses, by BoltzTraP2 on the DFT code's bands in r²SCAN without spin–orbit coupling, whose gap is 0.09 eV. They are averaged over the carriers in all of a band edge's valleys at 300 K, with one relaxation time. Below, k is in the reciprocal axes of the conventional cell. The figures in these notes are only a guide, and aren't given as values.", "Values are capped at 50 mₑ. A heavier mass is only rough, and the interpolation's noise can make it far too light."], "caution": "Some of these results are doubtful; see the notes after them.", "values": {"electron_mass_mₑ": null, "hole_mass_mₑ": null}, "structure": {"cell": {"a": 7.473, "b": 3.529, "c": 9.169, "beta": 109.51}, "sites": [["Ni", "2e", 0.0557, 0.25, 0.1178], ["Ti", "2e", 0.6799, 0.25, 0.6569], ["Sn", "2e", 0.1988, 0.25, 0.8214], ["S", "2e", 0.0987, 0.25, 0.3667], ["S", "2e", 0.554, 0.25, 0.366], ["S", "2e", 0.7579, 0.25, 0.9308]], "relaxed_in": "r²SCAN", "starting_structure": "a calculated one from the Alexandria database"}, "ground_state": {"method": "r²SCAN", "program": "dft", "energy_above_hull_meV_per_atom": 96, "magnetic_order": "none"}, "notes_on_the_results": {"notes": ["Electrons, whose edge lies at a point near k = (0.13, 0, −0.31): 0.70 mₑ along b, 0.91 at 15° from the normal to the ab plane and 3.16 at 15° from a, with a harmonic mean of 1.06. Within the layers the mass runs from 0.70 mₑ along b to 0.94 along [101], with a harmonic mean of 0.80. Their density-of-states mass, with all bands and valleys, is 1.67 mₑ. At the edge's own wavevector, the next band lies 0.36 eV higher. Among the states within 0.1 eV of the edge, that vertical distance falls to about 0.11 eV.", "Holes, whose edge lies at Γ: 0.38 mₑ along b, 1.67 along [101] and 170 at 12° from [10−1], with a harmonic mean of 0.92. Within the layers the mass runs from 0.38 mₑ along b to 1.67 along [101], with a harmonic mean of 0.62. Their density-of-states mass, with all bands and valleys, is 2.37 mₑ. At the edge's own wavevector, the next band lies 0.75 eV lower. Among the states within 0.1 eV of the edge, that vertical distance falls to about 0.15 eV.", "With a gap under 0.1 eV the masses are unsure, since a slight error in the levels could close it, or change a light mass greatly.", "The remaining notes are on the crystal's structure and ground state.", "In r²SCAN, a gap as narrow as this crystal's is often half the real one, or less."]}, "run_times": {"this_property": ["r²SCAN single point with band energies, 5 runs (12 atoms, 120 k-points): from 6 s (bands at 72 k-points) to 23 s (bands at 320 k-points) on 16 vCPUs, summing to 82 s.", "r²SCAN single point with band energies, 2 runs (12 atoms, 120 k-points): 23 s (bands at 1 k-point) and 24 s (bands at 14 k-points) on 4 vCPUs (Intel Xeon).", "BoltzTraP2, band interpolation and Boltzmann transport (12 atoms, 5 bands, 594 irreducible k-points): 29 s on 4 vCPUs (Intel Xeon).", "Together these used 27 vCPU-minutes."]}}